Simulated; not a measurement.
{"material": "amorphous SiO₂/largely crystalline HfO₂ with an oxide layer of 75% Po and 25% Ra", "family": "dipole layers between amorphous silica and largely crystalline hafnia", "design": {"dopant": "Ra", "codopant": "Po", "share": 75}, "added_cations_1e14_per_cm2": {"Po": 5.44, "Ra": 1.81}, "method": "Learned potentials made this structure. NEP89 quenched the two films, and PET-MAD relaxed them, and then, with every mass set to 25 u, melted the middle of the stack at 5000 K, held it at 3200 K for 4.5 ps, cooled it to 1400 K in 9 ps and then to 100 K, and relaxed it. r²SCAN at 500 eV (PAW, Γ point, dipole correction) then relaxed it for up to 12 steps, towards 0.12 eV/Å. Atoms tagged 0 stayed where the potentials put them, and those tagged 2 moved as one body. The undoped stacks' and crystalline oxides' values were calculated beforehand in the DFT code, with the same PAW files. A threshold shift is the vacuum step of a blank, which is the same stack with a layer of HfO₂, less this stack's.", "check_against_measurements": "This method missed its check: for six elements, differences between mean shifts were 0.32 V off, where 0.25 was allowed and predicting no change gives 0.44. That supports a large change's direction, and not its size. The other quantities are unchecked. No measured shift was compared for Po. No measured shift was compared for Ra.", "limits": "There is no silicon channel, gate metal or fixed charge, and the layer was put at the interface by hand. The potentials have no explicit long-range electrostatics. PET-MAD's energies favour large dipoles more than r²SCAN's do, so it probably exaggerates differences between layers. The slab's free faces can set its gap. The melt's height is fixed by an assumed volume for each oxide, which the added thickness mostly repeats.", "note": "This is one small glass. Its step scatters from glass to glass by 0.6 to 1.2 V, depending on the layer, so only the mean of many is a prediction. A state's shares are as the DFT code divides it among the atoms, and another division would give other shares.", "zero_of_the_shifts": "The blank only adds HfO₂ to HfO₂, which should shift nothing, yet its vacuum step lies 0.26 ± 0.05 V from that of the stack with no layer, for an unknown cause. So the zero of these shifts is unsure by about that much, and those from the blank were mostly more negative than the measured ones.", "threshold_shift_of_all_cells_V": {"mean": -1.266, "standard_error": 0.074, "cells": 126, "mean_from_the_stack_with_no_layer": -0.997}, "r2SCAN": {"vacuum_step_hafnia_less_silica_eV": -0.388, "slab_gap_eV": 2.494, "highest_filled_state_shares": {"O": 0.95, "Si": 0.0, "Hf": 0.05, "Po": 0.0, "Ra": 0.0}, "lowest_empty_state_shares": {"O": 0.46, "Si": 0.02, "Hf": 0.0, "Po": 0.51, "Ra": 0.0}, "threshold_shift_V": -0.578, "largest_force_left_eV_per_angstrom": 0.573, "dopants": {"Po": {"effective_coordination_number": 4.22, "oxygen_bond_angstrom": 2.147, "share_of_its_oxygens_on_Si": 0.44, "share_of_its_oxygens_on_Hf": 0.28}, "Ra": {"effective_coordination_number": 7.09, "oxygen_bond_angstrom": 2.9, "share_of_its_oxygens_on_Si": 0.47, "share_of_its_oxygens_on_Hf": 0.6}}, "Si_O_Si_bridges": 42, "oxygens_on_one_Si": 12, "O_O_bonds": 0}, "HSE06_on_that_structure": {"vacuum_step_hafnia_less_silica_eV": -0.425, "slab_gap_eV": 3.473}, "structure_from_the_learned_potentials": {"cell_angstrom": [10.5, 10.5, 30.0], "elements": "O Si Si Si O O O Si O O O O O O O Si O O Si Si O O Si O O Si O O Si O Si O Si O Si O O O Si O O O O O Si Si O O O Si O O O O Si O O Si O O O O O Si O Si O Si Si Si O O O O Hf O O O Hf Hf O Hf O Hf Hf O O Hf O O O O Hf O O O O Hf Hf O O O Hf O O Hf O O O O Hf O Hf Hf O O Hf Hf Hf O O O O O O O O O Hf O O Hf Hf Hf Hf O O O O Hf O O O O O O Po O O O Po O O Ra Po O O Ra O Po O O Po O O Po", "tags": "0001010110010101001110110111000101111000000100001001010101111010110001011212121111122222121211121222222211212221121212112122121111212212112221111111111111111111111111", "positions_angstrom": [[7.743, 0.365, 5.809], [9.655, 6.299, 8.428], [7.18, 1.645, 6.684], [7.825, 6.261, 11.01], [1.966, 5.513, 6.011], [2.468, 3.356, 9.909], [10.245, 7.582, 7.643], [2.771, 9.563, 10.484], [2.644, 0.675, 10.802], [6.762, 8.245, 5.615], [7.498, 1.3, 8.262], [8.487, 6.322, 12.501], [8.402, 5.485, 7.778], [2.426, 3.617, 12.907], [0.429, 5.288, 8.35], [9.822, 6.036, 13.388], [3.124, 0.401, 7.036], [3.268, 7.054, 7.774], [9.844, 0.801, 13.584], [0.856, 3.28, 12.65], [6.711, 7.463, 10.833], [9.973, 4.476, 6.058], [3.958, 3.297, 13.361], [3.208, 9.35, 18.865], [5.882, 6.712, 7.602], [3.081, 5.73, 17.091], [9.495, 5.845, 14.94], [7.357, 10.252, 10.358], [1.796, 0.036, 7.906], [5.55, 1.588, 6.485], [4.544, 6.226, 8.36], [2.331, 9.138, 15.269], [3.195, 3.532, 8.452], [9.053, 6.52, 9.937], [0.349, 8.788, 12.297], [3.862, 2.657, 14.809], [7.219, 4.239, 16.989], [1.057, 1.199, 8.8], [6.973, 10.341, 8.811], [4.412, 6.795, 5.476], [4.245, 4.676, 7.978], [9.366, 8.758, 5.624], [4.045, 2.17, 8.561], [4.552, 6.429, 9.948], [7.913, 9.271, 6.204], [8.308, 4.665, 6.38], [7.144, 5.593, 5.577], [2.264, 9.379, 8.951], [0.17, 2.241, 13.785], [2.872, 6.86, 6.196], [5.365, 10.351, 8.453], [4.713, 2.458, 12.104], [7.734, 9.245, 7.853], [4.267, 8.946, 10.694], [6.051, 6.814, 5.99], [1.722, 8.746, 11.442], [7.751, 3.126, 6.354], [8.191, 10.004, 11.714], [0.262, 7.404, 13.165], [0.048, 4.675, 12.764], [4.449, 5.739, 16.185], [1.903, 3.441, 7.44], [7.088, 4.789, 10.983], [0.908, 4.65, 6.917], [0.66, 2.393, 11.298], [5.069, 7.537, 11.031], [0.64, 10.018, 6.935], [0.274, 8.526, 6.443], [4.538, 0.976, 7.603], [1.73, 1.9, 10.165], [1.712, 7.989, 5.806], [8.448, 2.4, 18.811], [0.642, 2.513, 18.828], [2.212, 5.835, 22.703], [9.861, 2.357, 20.38], [10.185, 2.34, 22.497], [4.38, 0.632, 16.549], [2.213, 9.336, 22.706], [4.609, 2.32, 20.403], [4.743, 5.832, 20.418], [5.759, 7.957, 15.19], [9.94, 5.846, 20.403], [0.717, 9.168, 18.779], [3.678, 9.334, 24.103], [6.343, 0.591, 23.002], [7.458, 2.342, 22.704], [4.93, 5.84, 22.519], [6.343, 7.589, 23.002], [4.558, 9.934, 13.996], [4.973, 0.588, 24.476], [3.185, 2.313, 18.871], [7.789, 4.091, 24.52], [9.917, 9.342, 20.337], [6.082, 4.076, 20.838], [3.432, 5.761, 18.728], [7.455, 9.341, 22.707], [1.531, 0.717, 17.005], [3.678, 2.334, 24.104], [8.935, 2.34, 24.084], [10.227, 7.59, 24.451], [7.787, 0.592, 24.519], [10.184, 5.839, 22.496], [3.677, 5.834, 24.101], [4.93, 9.34, 22.52], [0.839, 7.619, 20.852], [2.081, 0.571, 19.038], [2.53, 7.584, 24.52], [8.803, 7.628, 20.58], [2.53, 4.085, 24.519], [4.974, 7.586, 24.477], [1.098, 0.585, 22.984], [9.043, 0.35, 14.891], [2.089, 7.606, 19.156], [1.098, 4.084, 22.982], [3.554, 0.58, 20.621], [2.53, 0.584, 24.524], [7.356, 4.178, 19.178], [8.935, 5.838, 24.084], [2.052, 4.027, 19.199], [0.82, 4.064, 20.879], [10.229, 4.086, 24.452], [6.075, 5.883, 18.928], [10.226, 0.589, 24.452], [4.974, 4.088, 24.478], [6.086, 7.572, 20.866], [4.931, 2.341, 22.521], [6.093, 0.662, 20.775], [8.552, 9.365, 18.686], [4.657, 9.341, 20.37], [3.547, 4.11, 20.632], [2.213, 2.333, 22.706], [7.342, 7.602, 19.127], [1.098, 7.586, 22.982], [8.934, 9.339, 24.084], [7.319, 0.541, 19.059], [7.457, 5.84, 22.705], [2.217, 7.103, 17.029], [8.797, 4.099, 20.669], [7.788, 7.589, 24.518], [6.343, 4.09, 23.002], [10.183, 9.339, 22.497], [7.498, 7.365, 17.011], [0.83, 0.573, 20.714], [8.789, 0.574, 20.542], [7.005, 0.947, 16.933], [4.694, 7.138, 12.524], [6.591, 3.243, 12.426], [9.467, 9.014, 11.449], [6.529, 1.838, 14.393], [3.566, 7.534, 20.572], [2.71, 0.651, 15.344], [5.238, 4.419, 13.46], [0.442, 10.116, 13.259], [10.315, 8.369, 16.355], [6.6, 6.02, 15.855], [6.056, 9.314, 18.933], [8.843, 0.926, 12.271], [9.99, 3.377, 16.48], [7.194, 9.502, 12.871], [5.579, 2.382, 16.578], [8.599, 5.81, 18.854], [2.184, 4.377, 17.04], [6.661, 10.254, 14.757], [0.844, 5.826, 18.975], [5.878, 2.426, 18.777], [3.92, 7.974, 14.322]]}, "structure_after_r2SCAN": {"cell_angstrom": [10.5, 10.5, 30.0], "elements": "O Si Si Si O O O Si O O O O O O O Si O O Si Si O O Si O O Si O O Si O Si O Si O Si O O O Si O O O O O Si Si O O O Si O O O O Si O O Si O O O O O Si O Si O Si Si Si O O O O Hf O O O Hf Hf O Hf O Hf Hf O O Hf O O O O Hf O O O O Hf Hf O O O Hf O O Hf O O O O Hf O Hf Hf O O Hf Hf Hf O O O O O O O O O Hf O O Hf Hf Hf Hf O O O O Hf O O O O O O Po O O O Po O O Ra Po O O Ra O Po O O Po O O Po", "tags": "0001010110010101001110110111000101111000000100001001010101111010110001011212121111122222121211121222222211212221121212112122121111212212112221111111111111111111111111", "positions_angstrom": [[7.743, 0.365, 5.809], [9.655, 6.299, 8.428], [7.18, 1.645, 6.684], [7.806, 6.276, 10.964], [1.966, 5.513, 6.011], [2.494, 3.364, 9.908], [10.245, 7.582, 7.643], [2.806, 9.578, 10.467], [2.618, 0.686, 10.796], [6.762, 8.245, 5.615], [7.498, 1.3, 8.262], [8.453, 6.501, 12.455], [8.402, 5.485, 7.778], [2.364, 3.821, 12.792], [0.429, 5.288, 8.35], [9.816, 6.151, 13.238], [3.124, 0.401, 7.036], [3.268, 7.054, 7.774], [9.924, 0.91, 13.525], [0.824, 3.42, 12.492], [6.688, 7.476, 10.76], [9.973, 4.476, 6.058], [3.882, 3.441, 13.253], [3.832, 9.604, 18.503], [5.882, 6.712, 7.602], [3.722, 5.866, 16.814], [9.484, 5.869, 14.79], [7.348, 10.265, 10.37], [1.796, 0.036, 7.906], [5.55, 1.588, 6.485], [4.544, 6.226, 8.36], [2.542, 9.218, 14.822], [3.195, 3.532, 8.452], [9.067, 6.562, 9.919], [0.413, 8.872, 12.228], [3.796, 2.899, 14.748], [7.664, 4.408, 16.619], [1.057, 1.199, 8.8], [6.973, 10.341, 8.811], [4.412, 6.795, 5.476], [4.245, 4.676, 7.978], [9.366, 8.758, 5.624], [4.045, 2.17, 8.561], [4.523, 6.429, 9.946], [7.913, 9.271, 6.204], [8.308, 4.665, 6.38], [7.144, 5.593, 5.577], [2.264, 9.379, 8.951], [0.23, 2.376, 13.642], [2.872, 6.86, 6.196], [5.365, 10.351, 8.453], [4.49, 2.333, 12.162], [7.734, 9.245, 7.853], [4.305, 8.979, 10.632], [6.051, 6.814, 5.99], [1.801, 8.73, 11.429], [7.751, 3.126, 6.354], [8.266, 10.018, 11.689], [0.262, 7.509, 13.129], [0.005, 4.813, 12.564], [5.066, 5.73, 15.918], [1.903, 3.441, 7.44], [7.185, 4.786, 10.984], [0.908, 4.65, 6.917], [0.614, 2.477, 11.185], [5.063, 7.558, 11.004], [0.64, 10.018, 6.935], [0.274, 8.526, 6.443], [4.538, 0.976, 7.603], [1.731, 1.913, 10.141], [1.712, 7.989, 5.806], [9.05, 2.615, 18.481], [1.297, 2.665, 18.553], [2.808, 6.077, 22.385], [10.461, 2.569, 20.084], [10.781, 2.582, 22.178], [4.88, 0.737, 15.97], [2.809, 9.578, 22.388], [5.194, 2.562, 20.108], [5.341, 6.06, 20.11], [6.025, 8.29, 15.256], [10.552, 6.077, 20.079], [1.332, 9.434, 18.453], [4.275, 9.576, 23.785], [6.939, 0.834, 22.683], [8.054, 2.585, 22.386], [5.526, 6.083, 22.201], [6.939, 7.831, 22.683], [4.771, 9.927, 13.731], [5.57, 0.83, 24.158], [3.871, 2.526, 18.42], [8.385, 4.334, 24.202], [10.529, 9.581, 20.034], [6.682, 4.343, 20.542], [4.05, 5.927, 18.437], [8.052, 9.583, 22.388], [2.109, 0.926, 16.591], [4.274, 2.576, 23.785], [9.531, 2.582, 23.766], [10.824, 7.832, 24.132], [8.383, 0.834, 24.201], [10.78, 6.081, 22.178], [4.274, 6.077, 23.783], [5.526, 9.582, 22.202], [1.44, 7.885, 20.516], [2.664, 0.805, 18.691], [3.126, 7.826, 24.201], [9.404, 7.859, 20.241], [3.127, 4.327, 24.201], [5.57, 7.828, 24.158], [1.695, 0.827, 22.666], [9.32, 0.528, 14.933], [2.69, 7.862, 18.81], [1.695, 4.327, 22.663], [4.115, 0.833, 20.267], [3.126, 0.826, 24.206], [7.951, 4.404, 18.9], [9.531, 6.081, 23.765], [2.65, 4.242, 18.887], [1.402, 4.299, 20.541], [10.825, 4.328, 24.134], [6.679, 6.112, 18.61], [10.822, 0.831, 24.134], [5.57, 4.33, 24.159], [6.668, 7.807, 20.538], [5.527, 2.584, 22.202], [6.669, 0.912, 20.433], [9.144, 9.624, 18.375], [5.239, 9.578, 20.047], [4.123, 4.308, 20.325], [2.809, 2.575, 22.387], [7.93, 7.825, 18.825], [1.694, 7.828, 22.663], [9.53, 9.581, 23.766], [7.912, 0.764, 18.766], [8.054, 6.082, 22.386], [3.027, 7.333, 16.656], [9.39, 4.313, 20.36], [8.385, 7.831, 24.2], [6.939, 4.332, 22.684], [10.78, 9.581, 22.178], [8.1, 7.584, 16.709], [1.426, 0.792, 20.396], [9.375, 0.807, 20.251], [7.302, 1.172, 16.739], [4.665, 7.214, 12.508], [6.416, 3.07, 12.254], [9.58, 9.106, 11.316], [6.71, 2.18, 14.148], [4.153, 7.774, 20.216], [3.12, 0.757, 14.864], [5.184, 4.479, 13.133], [0.521, 10.226, 13.146], [10.587, 8.86, 16.074], [7.28, 6.163, 15.594], [6.651, 9.538, 18.622], [8.867, 0.964, 12.25], [10.552, 3.409, 16.266], [7.425, 9.405, 12.914], [5.924, 2.639, 16.41], [9.207, 6.006, 18.531], [2.699, 4.618, 16.78], [6.629, 10.236, 14.719], [1.488, 6.085, 18.68], [6.461, 2.805, 18.505], [4.13, 7.939, 14.408]]}, "run_times": ["melt and quench of 2 cells with the learned potential PET-MAD, 64 runs (166 atoms): 2,063 to 6,003 s each on 4 vCPUs (AMD EPYC, Intel Xeon).", "r²SCAN relaxation, 128 runs (166 atoms): 557 to 3,109 s each on 16 vCPUs (AMD EPYC, Intel Xeon).", "HSE06 single point, 4 runs (166 atoms): 847 to 1,569 s each on 16 vCPUs (AMD EPYC, Intel Xeon)."]}